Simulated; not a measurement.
{"film": "amorphous InGaZnO₄ (cooled at 270 K/ps)", "defect": "one H in an oxygen vacancy", "method": "Plane-wave PAW DFT in VASP 6.6.1, with the potentials In_d, Ga_d_GW, Zn, O and H, at 450 eV, in a periodic amorphous cell of about 72 metal atoms, made self-consistent at the one k-point (¼, ¼, ¼). Each run begins with a rough one in PBEsol, which in a charged cell gives a BRMIX warning, as it starts from neutral atoms. Every run is a single point at a structure that r²SCAN relaxed in our DFT code, in a cell that a learned potential had quenched. A defect's structure is a minimum from a search about one site. It needn't be the lowest there, nor its charge the stable one. The cell has one defect for about 100 O, and a uniform background cancels any charge. Its O are matched to the perfect film's by the least movement, which also names any vacant site, and a distance from the defect is from the nearest of that site and its H. r²SCAN and LAK are meta-GGAs, and HSE06 is a screened hybrid. A hyperfine coupling, as ESR or ENDOR sees it, is between the cell's one unpaired electron and a nucleus, with the atoms at rest, scalar relativity and no spin–orbit coupling. It has an isotropic (Fermi contact) part and a dipolar one, and its principal values include both. The core's polarisation is included for O, and left out for the metals. The nuclear g-factors are 5.586 for ¹H, −0.758 for ¹⁷O, 1.231 for ¹¹⁵In, 1.344 for ⁶⁹Ga and 0.350 for ⁶⁷Zn, from PySCF's table. An atom's spin is that within its own sphere, so the atoms' spins add up to less than one, and H's small sphere holds only about 37% of a neutral H atom's. The spread is the share of the atoms over which the spin lies, by the participation ratio of their spins' sizes. The pattern's standard deviation is that in field of all the ESR lines together, resolved splittings included, from the couplings of all the cell's In, Ga and H, taken as those isotopes, over all directions, at a g of 2 and in a much greater field. It isn't one line's width, and where one nucleus gives most of it, ESR may see separate lines. In, Ga and Zn count as bonded to O within 2.65, 2.35 and 2.5 Å, and to H within 2.45, 2.2 and 2.25, and H to O within 1.3.", "film's_making": "The film is modelled by 8 cubic, periodic and stoichiometric cells of 168 atoms, with no surface and no hydrogen of their own. A learned potential cooled each from a melt, at 270 K/ps from 1,900 to 700 K, at no pressure. r²SCAN relaxed the cells to zero pressure, though a cube keeps a shear stress of about 1 GPa, and aged them: it put a vacancy (neutral, and +2) or a proton at each O, or a hydride beside each metal atom, relaxed, undid that and relaxed again, and kept any form that was over 0.04 eV lower with no O–O or metal–metal bond. A wider search can still find lower ones. A sputtered or ALD film isn't made so, and its structure may differ.", "known_errors": "Such a form is almost never the stable one, and many sites have none. Of about 2,100, 99% lay over the mean of the two neighbouring charges in HSE06, and a neutral H atom by 1.7 to 3.2 eV. In eight small radicals in r²SCAN, each element's largest principal values were on average within 3% of those of PySCF with all electrons. In another, whose spin lies in a p orbital of O, r²SCAN's isotropic part there was 50% too large, and HSE06's 4%. At a Zn with spin in its d shell, the core's term that is left out can exceed the isotropic coupling. In six defects' cells in r²SCAN, four k-points moved the largest isotropic coupling by at most 3%, though in three the gap closed, so a larger cell, which wasn't tried, might not hold the electron so. LAK's and HSE06's values are at r²SCAN's structure, and would differ at their own. No second code has repeated a film.", "lab_check": "Against the largest principal values at ten nuclei, of interstitial Zn in ZnSe, H in CaF₂, muonium in MgO and the radicals ZnH, GaO and InO, HSE06's median miss was 5%, with eight within 30%, which passes our bars of 15% and three quarters. r²SCAN's was 5%, and LAK's 6%. But the only Ga and In among them, in GaO and InO, were 46 and 68% too small in HSE06, 30 and 44% in r²SCAN, and 10 and 12% in LAK. We found no measured coupling of a vacancy, or in a film.", "series": "Hyperfine couplings: single H atoms in oxygen vacancies in amorphous InGaZnO₄ (cooled at 270 K/ps)", "cell": {"name": "cell 5, site 145", "atoms_with_no_defect": "In24 Ga24 Zn24 O96", "side_Å": 12.91, "film's_density_g/cm³": 5.75}, "charge": "0", "hydrogen_is": "H on metal", "metals_about_the_vacant_site_in_the_perfect_film": "In2Ga", "atoms_within_4_Å_of_the_defect_or_described_below,_by_their_numbers_in_this_cell,_xyz_in_Å": "the vacant site: -1.17 -1.91 2.89; H 167: 0.00 0.00 0.00; Ga 29: -0.63 1.52 0.70; In 19: 0.65 -1.45 -1.17; In 6: 0.65 -1.04 2.68; Zn 70: -2.25 -0.01 2.82; O 108: -0.58 1.97 -1.34; O 147: 0.52 -2.36 0.84; O 165: -2.34 0.44 0.96; Zn 52: -1.22 -3.28 0.68; O 111: -3.28 -0.86 4.04; Zn 51: -1.33 -4.42 3.78; O 104: 1.05 2.44 0.83; O 87: 2.51 -0.36 -1.16; O 139: -2.53 -3.45 4.91; O 127: -0.47 0.90 2.74; O 119: -3.83 -2.75 2.07; In 22: 2.62 1.24 0.18; Ga 46: -3.82 -2.60 3.95; O 142: 0.50 -0.12 -2.98; O 96: -1.96 -4.67 1.86; O 85: 0.50 -3.89 4.53; O 126: 2.41 -0.06 1.96; In 10: -3.00 -0.49 -0.83; Ga 36: -0.99 1.05 -2.83; O 160: 1.61 -0.45 4.53; O 121: -2.21 -0.34 -2.75; O 155: -1.84 3.00 0.83; O 133: -2.52 -2.54 -0.54; O 156: -0.36 -2.73 -2.48; Zn 57: 0.95 -2.71 6.09; In 13: 1.93 -3.95 0.34; Ga 26: 0.19 2.05 4.06", "about_this_form": ["In r²SCAN this form's highest filled level lies over the conduction edge or within 0.3 eV of it, so in a larger cell the band may take its electrons."], "electrons": "one more than O²⁻, OH⁻, H⁻ and H₂ need", "energy_over_the_mean_of_the_two_neighbouring_charges'_forms_in_HSE06_in_dft,_which_is_positive_if_this_form_is_never_the_stable_one_eV": -0.04, "spin's_spread": {"r²SCAN": 0.031, "LAK": 0.03, "HSE06": 0.025}, "atom_with_the_most_spin_in_its_sphere": {"r²SCAN": "In 6", "LAK": "In 6", "HSE06": "In 6"}, "nuclei,_which_are_any_H_and_the_atoms_with_the_most_spin_or_contact_density": [{"nucleus": "¹H of atom 167", "neighbours_(and_how_many_O_each_metal_has)": "Ga at 1.79 Å (5 O), In at 1.97 Å (5 O); nearest O at 2.45 and 2.56 Å", "spin_in_s,_p_and_d": {"r²SCAN": "0.008 0.000 0.000", "LAK": "0.007 0.000 0.000", "HSE06": "0.007 0.000 0.000"}, "isotropic_coupling_MHz": {"r²SCAN": 32.0, "LAK": 26.8, "HSE06": 26.6}, "principal_values_MHz": {"r²SCAN": [30.2, 31.3, 34.3], "LAK": [25.0, 26.1, 29.3], "HSE06": [24.7, 25.8, 29.2]}}, {"nucleus": "¹¹⁵In of atom 6", "neighbours": "O at 2.14, 2.16, 2.25 and 2.27 Å; nearest metal Ga at 3.06 Å", "from_the_defect_Å": 2.02, "in_the_perfect_film": "O at 2.06, 2.08, 2.17, 2.17 and 2.23 Å; nearest metal Ga at 2.97 Å", "moved_from_there_Å": 0.19, "spin_in_s,_p_and_d": {"r²SCAN": "0.186 0.067 0.001", "LAK": "0.199 0.070 -0.003", "HSE06": "0.218 0.065 0.004"}, "isotropic_coupling_MHz": {"r²SCAN": 5975, "LAK": 6178, "HSE06": 6331}, "principal_values_MHz": {"r²SCAN": [5907, 5910, 6109], "LAK": [6102, 6108, 6324], "HSE06": [6258, 6261, 6473]}}, {"nucleus": "¹⁷O of atom 147", "neighbours_(and_how_many_O_each_metal_has)": "Zn at 1.97 Å (4 O), In at 2.18 Å (6 O), In at 2.21 Å (5 O), In at 2.27 Å (4 O)", "from_the_defect_Å": 2.56, "in_the_perfect_film": "Zn at 2.07 Å (4 O), In at 2.12 Å (6 O), In at 2.15 Å (6 O), In at 2.17 Å (5 O)", "moved_from_there_Å": 0.1, "spin_in_s,_p_and_d": {"r²SCAN": "0.015 0.072 0.000", "LAK": "0.015 0.080 0.000", "HSE06": "0.016 0.071 0.000"}, "isotropic_coupling_MHz": {"r²SCAN": -138, "LAK": -142, "HSE06": -146}, "principal_values_MHz": {"r²SCAN": [-124, -125, -166], "LAK": [-128, -129, -169], "HSE06": [-132, -132, -175]}}, {"nucleus": "¹⁷O of atom 160", "neighbours_(and_how_many_O_each_metal_has)": "Ga at 1.90 Å (5 O), Ga at 2.00 Å (5 O), In at 2.16 Å (4 O)", "from_the_defect_Å": 3.54, "in_the_perfect_film": "Ga at 1.90 Å (5 O), Ga at 2.06 Å (5 O), In at 2.17 Å (5 O)", "moved_from_there_Å": 0.17, "spin_in_s,_p_and_d": {"r²SCAN": "0.007 0.054 0.000", "LAK": "0.008 0.058 0.000", "HSE06": "0.008 0.054 0.000"}, "isotropic_coupling_MHz": {"r²SCAN": -65.3, "LAK": -68.4, "HSE06": -66.5}, "principal_values_MHz": {"r²SCAN": [-54.4, -54.8, -86.6], "LAK": [-57.9, -58.0, -89.3], "HSE06": [-55.4, -55.8, -88.2]}}, {"nucleus": "⁶⁷Zn of atom 70", "neighbours": "O at 1.80, 1.92 and 2.01 Å; nearest metal Ga at 3.08 Å", "from_the_defect_Å": 2.19, "in_the_perfect_film": "O at 1.89, 2.01, 2.06 and 2.22 Å; nearest metal Zn at 2.94 Å", "moved_from_there_Å": 0.79, "spin_in_s,_p_and_d": {"r²SCAN": "0.000 0.003 0.008", "LAK": "-0.002 0.003 0.009", "HSE06": "0.000 0.004 0.006"}, "isotropic_coupling_MHz": {"r²SCAN": -2.5, "LAK": -6.8, "HSE06": -0.7}, "principal_values_MHz": {"r²SCAN": [0.8, -3.1, -5.1], "LAK": [-3.2, -7.4, -9.7], "HSE06": [-1.5, 2.4, -3.2]}}, {"nucleus": "¹¹⁵In of atom 13", "neighbours": "O at 2.03, 2.18, 2.19, 2.20, 2.23 and 2.28 Å; nearest metal Ga at 3.11 Å", "from_the_defect_Å": 4.41, "in_the_perfect_film": "O at 2.04, 2.12, 2.16, 2.20, 2.27 and 2.36 Å; nearest metal Ga at 3.11 Å", "moved_from_there_Å": 0.04, "spin_in_s,_p_and_d": {"r²SCAN": "0.004 0.002 0.001", "LAK": "0.003 0.002 0.000", "HSE06": "0.004 0.002 0.001"}, "isotropic_coupling_MHz": {"r²SCAN": 119, "LAK": 97, "HSE06": 105}, "principal_values_MHz": {"r²SCAN": [116, 116, 124], "LAK": [94, 94, 103], "HSE06": [102, 102, 111]}}, {"nucleus": "¹¹⁵In of atom 19", "neighbours": "O at 2.09, 2.16, 2.21, 2.24 and 2.25 Å; H at 1.97 Å; nearest metal In at 3.19 Å", "from_the_defect_Å": 1.97, "in_the_perfect_film": "O at 2.07, 2.15, 2.16, 2.26, 2.27 and 2.31 Å; nearest metal Zn at 3.22 Å", "moved_from_there_Å": 0.11, "spin_in_s,_p_and_d": {"r²SCAN": "0.001 0.003 0.002", "LAK": "0.001 0.003 0.002", "HSE06": "0.001 0.003 0.002"}, "isotropic_coupling_MHz": {"r²SCAN": 46.3, "LAK": 42.4, "HSE06": 30.6}, "principal_values_MHz": {"r²SCAN": [40.8, 41.9, 56.3], "LAK": [36.8, 37.8, 52.5], "HSE06": [25.0, 25.9, 41.0]}}, {"nucleus": "⁶⁹Ga of atom 26", "neighbours": "O at 1.86, 1.87, 1.88 and 1.89 Å; nearest metal Ga at 3.10 Å", "from_the_defect_Å": 4.35, "in_the_perfect_film": "O at 1.85, 1.86, 1.87 and 1.91 Å; nearest metal Ga at 3.06 Å", "moved_from_there_Å": 0.12, "spin_in_s,_p_and_d": {"r²SCAN": "0.002 0.001 0.000", "LAK": "0.002 0.001 0.000", "HSE06": "0.002 0.001 0.000"}, "isotropic_coupling_MHz": {"r²SCAN": 49.0, "LAK": 42.8, "HSE06": 43.9}, "principal_values_MHz": {"r²SCAN": [47.8, 48.1, 51.2], "LAK": [41.5, 41.7, 45.1], "HSE06": [42.5, 42.8, 46.2]}}], "ESR_pattern's_standard_deviation_mT": {"whole": {"r²SCAN": 613.4, "LAK": 634.1, "HSE06": 649.8}, "without_the_nucleus_that_adds_most": {"r²SCAN": 15.2, "LAK": 12.4, "HSE06": 12.4}}, "run_times": ["r²SCAN single point with spin, and hyperfine couplings, in VASP (168 atoms): 2,697 s on 16 vCPUs (AMD EPYC).", "LAK single point with spin, and hyperfine couplings, in VASP (168 atoms): 2,660 s on 16 vCPUs (Intel Xeon).", "HSE06 single point with spin, and hyperfine couplings, in VASP (168 atoms): 2,882 s on 32 vCPUs (AMD EPYC)."]}